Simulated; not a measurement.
{"formula": "TiFeCoGa", "space_group": "F-43m", "property": "Seebeck coefficient against doping and temperature", "of": {"carriers": "electrons"}, "method": {"name": "Boltzmann equation at a constant relaxation time, on HSE06's bands with spin–orbit coupling", "program": "The DFT code and BoltzTraP2 26.3.1", "known_error": "In our tests on five undoped semimetals at 300 K, it had the wrong sign in two, and missed the measured coefficients by 8 to 79 μV/K, while it gave another, Fe₂VAl, a false gap of about 1 eV. In later tests with the DFT code on ScAs and WSi₂, whose bands overlap by over 1 eV, it had the right signs, and missed their small coefficients by up to 7 μV/K. In our tests on 16 doped crystals with gaps under 1 eV in r²SCAN, it missed 66 measured coefficients by 20 μV/K in the median, and nine in ten by under 70. Our tests had bands that were fitted to HSE06's levels at fewer k-points."}, "notes": ["In an intermetallic compound of a transition metal, HSE06 can make the gap far too wide.", "Each mass is that of one parabolic band with as many electrons and the same conductivity or Seebeck coefficient. Those are of the electrons alone, and count the undoped crystal's own among them.", "While one sign of carrier conducts, the coefficient depends on how the relaxation time changes with energy, and not on its length. The second set of values has scattering in proportion to the density of states, which in doped crystals missed measurements by more, nearly always falling short, and sometimes had the wrong sign.", "Doping only moves the Fermi level in the static crystal's bands, which is crude at 10²¹ per cm³. Phonon drag and polarons are left out, and whether the crystal can be so doped or so heated isn't calculated.", "The remaining notes are on the crystal's structure and ground state.", "r²SCAN puts the magnetic metals Cr, Fe and Co too low in energy beside many of their compounds, so one that has been made can seem unstable, most of all where that element is among its competing phases.", "In an intermetallic compound, boride, carbide or silicide of a transition metal, the gap in r²SCAN can be too wide as well as too narrow."], "caution": "Some of these results are doubtful; see the notes after them.", "values": {"net_doping_per_cm3": [1e+18, 1e+19, 1e+20, 1e+21], "seebeck_coefficient_microvolt_per_K": {"300 K": [-698, -500, -304, -128], "600 K": [-789, -592, -394, -205], "900 K": [-173, -627, -449, -256]}, "seebeck_coefficient_with_scattering_by_density_of_states_microvolt_per_K": {"300 K": [-647, -449, -255, -88], "600 K": [-724, -536, -339, -150], "900 K": [520, -379, -387, -196]}, "conductivity_over_relaxation_time_1e18_per_ohm_m_s": {"300 K": [0.026, 0.26, 2.5, 22], "600 K": [0.02, 0.2, 2.0, 19], "900 K": [0.038, 0.17, 1.6, 16]}, "undoped_seebeck_coefficient_microvolt_per_K": {"600 K": 335, "900 K": 259}, "undoped_seebeck_coefficient_with_scattering_by_density_of_states_microvolt_per_K": {"600 K": 821, "900 K": 560}, "undoped_conductivity_over_relaxation_time_1e18_per_ohm_m_s": {"600 K": 0.00085, "900 K": 0.043}, "undoped_carriers_of_each_sign_per_cm3": {"600 K": 1.2e+16, "900 K": 6.9e+17}, "fermi_level_above_the_conduction_band_bottom_eV": {"300 K": [-0.15, -0.09, -0.02, 0.06], "600 K": [-0.35, -0.23, -0.11, 0.02], "900 K": [-0.56, -0.41, -0.23, -0.04]}, "conductivity_mass_in_electron_masses": {"300 K": [1.1, 1.1, 1.1, 1.3], "600 K": [1.4, 1.4, 1.4, 1.5], "900 K": [1.7, 1.7, 1.7, 1.8]}, "seebeck_mass_in_electron_masses": {"300 K": [4.9, 4.9, 4.9, 4.9], "600 K": [5.0, 5.0, 5.0, 5.0], "900 K": [5.1, 5.1, 5.1, 5.1]}, "highest_power_factor_over_relaxation_time_1e10_W_per_m_K2_s": {"300 K": 37, "600 K": 79, "900 K": 100}, "doping_at_that_power_factor_per_cm3": {"300 K": 7e+20, "600 K": 1e+21, "900 K": 1e+21}, "seebeck_coefficient_at_that_power_factor_microvolt_per_K": {"300 K": -151, "600 K": -205, "900 K": -256}, "gap_of_these_bands_eV": 1.01}, "structure": {"cell": {"a": 5.758}, "sites": [["Ti", "4a", 0, 0, 0], ["Fe", "4c", 0.25, 0.25, 0.25], ["Co", "4d", 0.75, 0.75, 0.75], ["Ga", "4b", 0.5, 0.5, 0.5]], "relaxed_in": "r²SCAN", "starting_structure": "a calculated one from the Materials Project"}, "ground_state": {"method": "r²SCAN", "program": "dft", "energy_above_hull_meV_per_atom": 43, "magnetic_order": "none"}, "notes_on_the_results": {"notes": ["HSE06's levels were calculated at every k-point. A rough fit to them, from r²SCAN's bands, served only to choose the first of those k-points.", "The bands have a gap of 1.01 eV, against a gap of 0.07 eV in r²SCAN with spin–orbit coupling.", "Within 0.3 eV of their bottom, the conduction bands have minima at Γ (one valley, shared by 2 bands) and at X (3 valleys, 0.24 eV higher). Valleys with a barrier of under 15 meV between them count as one. Where two bands cross, the interpolation can make the crossing look like a valley.", "The sums count the calculated bands' states within 1.2 eV of the band edges, with BoltzTraP2's limit on the Fermi function's argument (fd._FD_XMAX) set to 60. For the second set, our script finds the mean squared velocity at each energy in bins of 0.005 meV, on up to eight randomly shifted k-meshes.", "BoltzTraP2 interpolated the bands from 141 k-points that symmetry leaves distinct, and misses further points near the edges by about 2 meV. As a check, the sums were repeated with those further points in the interpolation, with other random shifts. That changes the given tables of Seebeck coefficients and conductivities by 2% or less, with a coefficient's size taken as at least 86 μV/K and at most 500.", "The undoped crystal's own electrons and holes change the coefficient by 10 μV/K or more up to 10¹⁹ per cm³ at 900 K, and the second set's often at heavier doping and lower temperature too. Those values hang on the gap, and on giving electrons and holes the same relaxation time.", "The undoped values hang on the gap, and the coefficient above all on the assumption that electrons and holes have the same relaxation time. At 600 K they hold only for a perfect crystal, since a real one's defects can outnumber so few carriers. At 300 K so few carriers cross the gap that they aren't given.", "The highest power factor is sought among the dopings of 10¹⁷ to 10²¹ per cm³ that give the coefficient the carriers' own sign, and leave the Fermi level within 0.5 eV of the gap. At 600 and 900 K it is still rising at one of those limits."]}, "run_times": {"this_property": ["r²SCAN+SOC single point with band energies, 6 runs (4 atoms, 10×10×10 k-mesh): from 10 s (bands at 10 k-points) to 23 s (bands at 18 k-points) on 4 vCPUs (Intel Xeon), summing to 92 s.", "Gaussian-process model of a hybrid's correction to the bands, 4 runs: 2 to 3 s each on 4 vCPUs (Intel Xeon), summing to 9 s.", "HSE06+SOC single point with band energies, 3 runs (4 atoms, 5×5×5 k-mesh, light settings): from 17 s (bands at 20 k-points) to 21 s (bands at 28 k-points) on 16 vCPUs (AMD EPYC), summing to 57 s.", "HSE06+SOC single point with band energies (4 atoms, 5×5×5 k-mesh, bands at 188 k-points, light settings): 5.6 min on 16 vCPUs (Intel Xeon).", "BoltzTraP2, band interpolation and Boltzmann transport, 2 runs (4 atoms, 12 bands): 51 s (173 irreducible k-points) and 54 s (141 irreducible k-points) on 4 vCPUs (Intel Xeon).", "BoltzTraP2, band interpolation and search for valleys (4 atoms, 12 bands, 141 irreducible k-points): 15 s on 4 vCPUs (Intel Xeon).", "Together these used 2.0 vCPU-hours."]}}